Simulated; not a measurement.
{"material": "amorphous SiO₂/largely crystalline HfO₂ with an oxide layer of 50% Ca and 50% Nb, at 3.6×10¹⁴ cations/cm²", "family": "thinner and thicker dipole layers between amorphous silica and largely crystalline hafnia", "design": {"dopant": "Ca", "codopant": "Nb", "share": 50, "cations": 4}, "added_cations_1e14_per_cm2": {"Ca": 1.81, "Nb": 1.81}, "method": "Learned potentials made this structure. NEP89 quenched the two films, and PET-MAD relaxed them, and then, with every mass set to 25 u, melted the middle of the stack at 5000 K, held it at 3200 K for 4.5 ps, cooled it to 1400 K in 9 ps and then to 100 K, and relaxed it. r²SCAN at 500 eV (PAW, Γ point, dipole correction) then relaxed it for up to 12 steps, towards 0.12 eV/Å. Atoms tagged 0 stayed where the potentials put them, and those tagged 2 moved as one body. The undoped stacks' and crystalline oxides' values were calculated beforehand in the DFT code, with the same PAW files. A threshold shift is the vacuum step of a blank, which is the same stack with a layer of HfO₂, less this stack's. The blank's layer has as many cations as this one. What HSE06 adds to the blank is taken from a blank with eight. No cell was tested for whether bonds still join the silica to the hafnia.", "check_against_measurements": "At this dose the method failed its check. With La, Al and Y, mean shifts from the blank were 0.165 V off, where predicting no shift gives 0.166, though the three came out in the measured order. From the stack with no layer, which wasn't the check's zero, they were 0.05 V off. The measured values were interpolated or scaled from other doses, and the other elements and quantities are unchecked at this one. No measured shift was compared for Ca. No measured shift was compared for Nb.", "limits": "There is no silicon channel, gate metal or fixed charge, and the layer was put at the interface by hand. The potentials have no explicit long-range electrostatics. PET-MAD's energies favour large dipoles more than r²SCAN's do, so it probably exaggerates differences between layers. The slab's free faces can set its gap. The melt's height is fixed by an assumed volume for each oxide, which the added thickness mostly repeats.", "note": "This is one small glass. Its step scatters from glass to glass by 0.6 to 1.2 V, depending on the layer, so only the mean of many is a prediction. A state's shares are as the DFT code divides it among the atoms, and another division would give other shares.", "zero_of_the_shifts": "The blank only adds HfO₂ to HfO₂, which should shift nothing, yet its vacuum step lies 0.21 ± 0.05 V from that of the stack with no layer, for an unknown cause. So the zero of these shifts is unsure by about that much, and those from the blank were mostly more negative than the measured ones.", "threshold_shift_of_all_cells_V": {"mean": -0.224, "standard_error": 0.067, "cells": 128, "mean_from_the_stack_with_no_layer": -0.011}, "r2SCAN": {"vacuum_step_hafnia_less_silica_eV": -2.099, "slab_gap_eV": 3.117, "highest_filled_state_shares": {"O": 0.94, "Si": 0.04, "Hf": 0.0, "Ca": 0.02, "Nb": 0.0}, "lowest_empty_state_shares": {"O": 0.33, "Si": 0.0, "Hf": 0.09, "Ca": 0.0, "Nb": 0.57}, "threshold_shift_V": 0.567, "largest_force_left_eV_per_angstrom": 0.116, "dopants": {"Ca": {"effective_coordination_number": 4.76, "oxygen_bond_angstrom": 2.284, "share_of_its_oxygens_on_Si": 0.44, "share_of_its_oxygens_on_Hf": 0.44}, "Nb": {"effective_coordination_number": 5.38, "oxygen_bond_angstrom": 1.975, "share_of_its_oxygens_on_Si": 0.42, "share_of_its_oxygens_on_Hf": 0.58}}, "Si_O_Si_bridges": 44, "oxygens_on_one_Si": 8, "O_O_bonds": 0}, "structure_from_the_learned_potentials": {"cell_angstrom": [10.5, 10.5, 28.0], "elements": "O O O O O O Si O Si Si Si O O O O O Si Si Si O O O O O O Si Si Si O O O Si O O O O Si O O O O Si O O O O Si Si O O Si Si O O Si O O O O O Si Si Si Si O O O Si O O O Si O O Hf O O Hf Hf Hf O O O Hf O O O O Hf O O O Hf O O Hf O O O O Hf O Hf O O Hf O O O O O O Hf Hf Hf O Hf Hf O O O Hf Hf O Hf O O O Hf O Hf O O O O O O O O Hf Hf O O Hf Ca Nb Nb O O O O O O O Ca", "tags": "01000110010010111010110110011101111010000110111101110000110000011010101022221112112112212212212122211122122221112211111112221112121121212122221111111111111", "positions_angstrom": [[2.609, 7.785, 8.291], [7.348, 4.373, 11.299], [5.663, 5.964, 8.508], [4.306, 8.141, 6.343], [8.296, 1.01, 6.18], [6.532, 8.164, 11.925], [10.006, 9.866, 12.134], [8.242, 5.737, 7.503], [5.286, 4.387, 8.442], [1.613, 6.01, 14.176], [10.488, 8.053, 6.457], [6.395, 3.799, 7.433], [5.2, 5.234, 12.597], [2.153, 3.563, 5.723], [5.18, 3.958, 10.005], [1.321, 9.73, 9.419], [5.754, 4.159, 11.514], [8.825, 5.439, 6.017], [1.274, 8.136, 9.114], [3.838, 4.085, 7.78], [0.848, 7.404, 14.567], [1.349, 4.583, 10.21], [0.274, 1.742, 6.013], [10.174, 0.438, 10.938], [2.63, 9.254, 15.222], [6.728, 1.001, 6.51], [0.624, 3.317, 6.257], [1.172, 8.992, 14.529], [7.771, 7.095, 9.752], [9.068, 8.701, 11.539], [6.477, 1.127, 8.138], [5.963, 0.044, 9.25], [10.336, 2.091, 15.355], [7.2, 9.665, 9.822], [10.485, 9.764, 15.442], [6.797, 8.0, 7.527], [0.557, 3.436, 9.378], [1.538, 8.068, 5.939], [9.853, 0.628, 8.207], [2.889, 5.972, 6.268], [6.051, 10.086, 6.086], [0.835, 5.803, 11.175], [1.186, 1.949, 9.564], [4.785, 4.361, 5.363], [3.172, 6.189, 14.556], [5.23, 0.4, 13.187], [5.689, 1.187, 11.89], [0.377, 0.544, 9.484], [9.567, 6.902, 5.719], [9.76, 5.495, 11.503], [7.592, 8.375, 10.788], [8.375, 1.719, 12.776], [9.976, 4.324, 5.687], [4.895, 9.647, 8.408], [7.15, 6.618, 8.32], [6.222, 2.207, 5.526], [1.627, 5.82, 12.557], [1.081, 7.229, 10.433], [7.487, 4.775, 5.254], [0.604, 3.731, 7.812], [3.409, 4.463, 6.246], [5.507, 8.925, 7.089], [6.265, 3.812, 5.812], [8.935, 4.128, 11.249], [0.838, 9.437, 12.964], [0.049, 7.833, 8.109], [9.49, 3.493, 9.857], [2.859, 7.511, 6.708], [9.253, 3.0, 12.393], [9.984, 9.557, 6.108], [9.252, 0.384, 13.238], [9.77, 0.587, 6.601], [8.822, 3.515, 20.732], [1.829, 8.766, 20.739], [7.073, 10.179, 21.217], [3.573, 1.12, 22.746], [1.839, 5.133, 17.249], [3.328, 9.32, 17.206], [1.747, 1.585, 18.696], [5.324, 2.266, 22.32], [9.129, 8.089, 17.611], [5.133, 0.752, 10.447], [3.578, 8.811, 22.697], [0.126, 9.454, 17.488], [3.831, 7.624, 18.216], [1.826, 6.044, 20.929], [7.075, 6.37, 22.741], [1.812, 0.158, 17.305], [7.074, 4.929, 21.216], [1.825, 3.516, 20.735], [5.345, 2.757, 12.272], [5.328, 3.513, 20.733], [3.574, 10.178, 21.221], [8.191, 2.279, 16.715], [8.824, 8.764, 20.735], [6.965, 3.885, 17.12], [0.076, 6.37, 22.744], [5.323, 0.792, 20.932], [7.075, 1.121, 22.742], [6.489, 4.251, 15.173], [0.296, 3.789, 16.47], [3.595, 2.443, 18.839], [8.824, 2.267, 22.317], [3.576, 3.561, 22.691], [3.572, 5.203, 19.148], [1.827, 7.515, 22.321], [1.825, 0.793, 20.931], [0.074, 1.121, 22.744], [3.576, 6.368, 22.742], [3.597, 10.423, 19.071], [5.255, 5.16, 17.236], [7.671, 1.891, 14.235], [0.075, 10.18, 21.22], [3.575, 4.929, 21.215], [8.739, 6.34, 18.524], [7.324, 1.263, 11.665], [5.27, 1.232, 18.616], [3.575, 3.842, 17.247], [7.095, 5.201, 19.077], [0.074, 5.875, 19.169], [1.939, 2.672, 16.936], [5.325, 7.516, 22.317], [1.825, 2.266, 22.319], [0.074, 8.812, 22.695], [5.313, 6.411, 18.758], [1.514, 8.069, 17.61], [6.973, 2.53, 18.881], [8.824, 0.79, 20.929], [1.963, 6.449, 18.68], [5.323, 8.764, 20.733], [7.239, 9.322, 17.326], [7.074, 10.481, 19.04], [5.325, 6.041, 20.927], [10.428, 2.65, 18.436], [7.072, 8.812, 22.692], [0.074, 0.125, 19.174], [7.075, 3.563, 22.694], [5.265, 10.113, 17.114], [0.072, 3.563, 22.691], [0.074, 4.931, 21.217], [8.825, 7.516, 22.32], [8.826, 6.043, 20.93], [6.803, 7.544, 18.107], [8.732, 1.632, 18.785], [5.339, 2.155, 14.707], [8.92, 0.912, 15.414], [4.992, 5.421, 14.532], [8.926, 0.158, 17.306], [8.912, 4.901, 17.137], [5.669, 7.004, 15.057], [7.519, 9.847, 15.412], [0.76, 4.805, 14.857], [5.308, 2.462, 16.988], [3.907, 3.865, 15.265], [5.975, 8.874, 13.837]]}, "structure_after_r2SCAN": {"cell_angstrom": [10.5, 10.5, 28.0], "elements": "O O O O O O Si O Si Si Si O O O O O Si Si Si O O O O O O Si Si Si O O O Si O O O O Si O O O O Si O O O O Si Si O O Si Si O O Si O O O O O Si Si Si Si O O O Si O O O Si O O Hf O O Hf Hf Hf O O O Hf O O O O Hf O O O Hf O O Hf O O O O Hf O Hf O O Hf O O O O O O Hf Hf Hf O Hf Hf O O O Hf Hf O Hf O O O Hf O Hf O O O O O O O O Hf Hf O O Hf Ca Nb Nb O O O O O O O Ca", "tags": "01000110010010111010110110011101111010000110111101110000110000011010101022221112112112212212212122211122122221112211111112221112121121212122221111111111111", "positions_angstrom": [[2.609, 7.785, 8.291], [7.321, 4.4, 11.357], [5.663, 5.964, 8.508], [4.306, 8.141, 6.343], [8.296, 1.01, 6.18], [6.442, 8.099, 11.858], [9.919, 9.82, 12.076], [8.242, 5.737, 7.503], [5.286, 4.387, 8.442], [1.502, 5.889, 14.138], [10.488, 8.053, 6.457], [6.395, 3.799, 7.433], [5.118, 5.211, 12.628], [2.153, 3.563, 5.723], [5.188, 3.968, 10.01], [1.321, 9.73, 9.422], [5.72, 4.168, 11.532], [8.825, 5.439, 6.017], [1.274, 8.133, 9.115], [3.838, 4.085, 7.78], [0.69, 7.276, 14.457], [1.326, 4.581, 10.186], [0.274, 1.742, 6.013], [10.096, 0.394, 10.894], [2.472, 9.117, 15.106], [6.728, 1.001, 6.51], [0.624, 3.317, 6.257], [1.018, 8.861, 14.419], [7.778, 7.073, 9.744], [8.992, 8.643, 11.527], [6.477, 1.127, 8.138], [5.954, 0.045, 9.236], [10.138, 1.925, 15.276], [7.171, 9.657, 9.828], [10.302, 9.598, 15.315], [6.797, 8.0, 7.527], [0.521, 3.434, 9.375], [1.538, 8.068, 5.939], [9.853, 0.628, 8.207], [2.889, 5.972, 6.268], [6.051, 10.086, 6.086], [0.824, 5.791, 11.158], [1.148, 1.95, 9.604], [4.785, 4.361, 5.363], [3.028, 6.085, 14.648], [5.178, 0.346, 13.076], [5.642, 1.19, 11.818], [0.365, 0.536, 9.479], [9.567, 6.902, 5.719], [9.756, 5.485, 11.522], [7.533, 8.342, 10.763], [8.307, 1.694, 12.704], [9.976, 4.324, 5.687], [4.895, 9.647, 8.408], [7.15, 6.618, 8.32], [6.222, 2.207, 5.526], [1.649, 5.747, 12.525], [1.074, 7.228, 10.439], [7.487, 4.775, 5.254], [0.604, 3.731, 7.812], [3.409, 4.463, 6.246], [5.507, 8.925, 7.089], [6.265, 3.812, 5.812], [8.905, 4.135, 11.259], [0.755, 9.375, 12.879], [0.049, 7.833, 8.109], [9.453, 3.509, 9.856], [2.859, 7.511, 6.708], [9.21, 2.971, 12.38], [9.984, 9.557, 6.108], [9.147, 0.333, 13.168], [9.77, 0.587, 6.601], [8.585, 3.225, 20.576], [1.592, 8.476, 20.583], [6.835, 9.889, 21.061], [3.335, 0.83, 22.59], [1.615, 4.945, 17.131], [3.115, 9.114, 17.095], [1.497, 1.396, 18.558], [5.087, 1.976, 22.164], [8.903, 7.873, 17.41], [5.078, 0.776, 10.38], [3.34, 8.521, 22.541], [-0.097, 9.248, 17.341], [3.604, 7.396, 18.078], [1.588, 5.754, 20.773], [6.838, 6.08, 22.585], [1.593, -0.041, 17.191], [6.837, 4.639, 21.06], [1.588, 3.226, 20.578], [5.306, 2.744, 12.249], [5.09, 3.223, 20.577], [3.336, 9.888, 21.064], [7.957, 2.083, 16.63], [8.587, 8.474, 20.579], [6.754, 3.69, 17.028], [-0.162, 6.08, 22.587], [5.086, 0.502, 20.775], [6.837, 0.831, 22.586], [6.326, 4.103, 15.1], [0.081, 3.636, 16.328], [3.368, 2.191, 18.693], [8.586, 1.977, 22.161], [3.338, 3.271, 22.535], [3.354, 4.971, 19.004], [1.589, 7.225, 22.165], [1.587, 0.503, 20.775], [-0.164, 0.831, 22.588], [3.339, 6.078, 22.586], [3.396, 10.157, 18.943], [5.018, 5.014, 17.061], [7.544, 1.819, 14.137], [-0.163, 9.89, 21.064], [3.337, 4.639, 21.059], [8.508, 6.15, 18.371], [7.272, 1.288, 11.565], [5.054, 0.998, 18.476], [3.362, 3.632, 17.105], [6.86, 4.956, 18.914], [-0.163, 5.7, 19.034], [1.709, 2.497, 16.818], [5.088, 7.226, 22.161], [1.587, 1.976, 22.163], [-0.164, 8.522, 22.539], [5.086, 6.211, 18.628], [1.294, 7.877, 17.498], [6.739, 2.27, 18.8], [8.587, 0.5, 20.773], [1.741, 6.244, 18.548], [5.085, 8.474, 20.576], [7.027, 9.094, 17.154], [6.847, 10.214, 18.888], [5.088, 5.751, 20.771], [10.193, 2.454, 18.315], [6.835, 8.522, 22.536], [-0.172, -0.095, 19.035], [6.837, 3.273, 22.537], [5.048, 9.912, 16.959], [-0.166, 3.273, 22.534], [-0.163, 4.641, 21.06], [8.588, 7.226, 22.164], [8.588, 5.753, 20.773], [6.605, 7.35, 18.06], [8.508, 1.403, 18.662], [5.177, 2.054, 14.592], [8.718, 0.742, 15.299], [4.859, 5.34, 14.563], [8.699, -0.057, 17.169], [8.7, 4.714, 16.998], [5.562, 6.929, 15.072], [7.311, 9.713, 15.251], [0.604, 4.675, 14.747], [5.104, 2.289, 16.885], [3.726, 3.706, 15.149], [5.73, 8.764, 13.72]]}, "run_times": ["melt and quench of 2 cells with the learned potential PET-MAD, 64 runs (155 atoms): 2,238 to 5,243 s each on 4 vCPUs (AMD EPYC, Intel Xeon).", "r²SCAN relaxation, 128 runs (155 atoms): 98 to 640 s each on 16 vCPUs (AMD EPYC, Intel Xeon).", "HSE06 single point, 4 runs (155 atoms): 400 to 647 s each on 16 vCPUs (AMD EPYC)."]}